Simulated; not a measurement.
{"formula": "Ba4La2Ti3Nb2O18", "space_group": "R-3m", "property": "orbital make-up of the electronic states", "method": {"name": "r²SCAN, with Löwdin's projections of the states", "program": "our DFT code", "known_error": "In our tests on 61 crystals, our DFT code and VASP agreed within 0.05 eV on a centre and 1 point on a share nine times in ten, but another choice of orbitals often changes a share by 10 to 60% of itself, and typically moves a centre by 0.1 eV, or by 0.3 for an early metal's d and 0.7 for a metal's p."}, "notes": ["Our DFT code projects the states on free atoms' orbitals, made orthogonal by Löwdin's method, and our own script averages over energy, so counts and shares are approximate.", "A shell's centre is the mean energy of the middle 80% of its filled states, over all its element's atoms, and its marks are the means around their 10% and 90% points. Its count includes its share of the bonds, so a formally empty shell has one too.", "What a shell has below the lowest energy that is counted, as in the 2s bands of N, O and F, is left out, so its count can be short.", "Energies are from the valence-band top, and states are counted down to −12 eV, or −17 for Ba 5p. A shell may have gaps between its marks, so its centre is a mean and needn't be a level. Weight in a distant band can pull a mark far out, and the centre too.", "The shares of the highest filled and the lowest empty state are means over any states that are degenerate with them. Those within 0.3 eV can differ, since a flatter band nearby can outweigh that state.", "The rest of the states lies in shells that aren't named, such as most elements' outer s, or in no orbital, as between the atoms. Most metals' empty p shells aren't projected on, so their neighbours' counts and shares take in part of that weight.", "The empty d shell of Ba is projected on for the shares, and not for the counts.", "The d shells of Ba and La are wide enough to take in part of the neighbours' states, so their weight in the filled states can be too high.", "The f shell of La is empty in the free atom, so its count is mixed in from other states, and its weight in the filled states depends much on the projection.", "These states are calculated without spin–orbit coupling, which would split Ba 5p.", "The remaining notes are on the crystal's structure and ground state.", "The gap in r²SCAN is typically 20 to 30% too narrow, by our tests."], "structure": {"cell": {"a": 5.668, "c": 41.591}, "sites": [["Ba", "6c", 0, 0, 0.1879], ["Ba", "6c", 0, 0, 0.3603], ["La", "6c", 0, 0, 0.0852], ["Ti", "3a", 0, 0, 0], ["Ti", "6c", 0, 0, 0.2778], ["Nb", "6c", 0, 0, 0.4468], ["O", "18h", 0.1627, 0.8373, 0.1333], ["O", "18h", 0.163, 0.837, 0.9717], ["O", "18h", 0.1645, 0.8355, 0.2523]], "relaxed_in": "r²SCAN", "starting_structure": "a calculated one from the Materials Project"}, "values": {"filled_shells": {"Ba 5p": {"electrons_per_atom": 5.9, "centre_eV": -10.24, "lower_mark_eV": -10.8, "upper_mark_eV": -8.4}, "La 5d": {"electrons_per_atom": 1.1, "centre_eV": -2.67, "lower_mark_eV": -4.1, "upper_mark_eV": -1.1}, "La 4f": {"electrons_per_atom": 0.2, "centre_eV": -1.64, "lower_mark_eV": -3.4, "upper_mark_eV": -0.5}, "Ti 3d": {"electrons_per_atom": 2.0, "centre_eV": -3.0, "lower_mark_eV": -4.1, "upper_mark_eV": -1.4}, "Nb 4d": {"electrons_per_atom": 2.6, "centre_eV": -3.54, "lower_mark_eV": -4.3, "upper_mark_eV": -2.2}, "O 2p": {"electrons_per_atom": 5.0, "centre_eV": -2.03, "lower_mark_eV": -3.9, "upper_mark_eV": -0.5}}, "shares_within_0.3_eV_of_the_valence_band_top_percent": {"O 2p": 96, "Ba 5d": 1, "La 4f": 1, "La 5d": 1, "the rest": 1}, "shares_within_0.3_eV_of_the_conduction_band_bottom_percent": {"Ti 3d": 81, "O 2p": 9, "Nb 4d": 5, "Ba 5d": 2, "La 4f": 1, "La 5d": 1, "the rest": 1}, "shares_of_the_highest_filled_state_percent": {"O 2p": 98, "La 4f": 1, "the rest": 1}, "shares_of_the_lowest_empty_state_percent": {"Ti 3d": 82, "O 2p": 6, "Nb 4d": 5, "Ba 5d": 3, "La 5d": 2, "La 4f": 1, "the rest": 2}}, "ground_state": {"method": "r²SCAN", "program": "our DFT code", "energy_above_hull_meV_per_atom": 22, "magnetic_order": "none"}, "notes_on_the_results": {"notes": ["The highest energy at which Ba 5p holds most of the states is −9.65 eV, and the next band begins 5.15 eV above that."]}, "run_times": {"this_property": ["Our DFT code, r²SCAN single point with density of states, 2 runs (29 atoms, 5×5×5 k-mesh, 12×12×12 k-mesh for the density of states): 79 to 87 s each on 16 vCPUs (AMD EPYC).", "Of these, the runs added for the analysis of the shells (methods run: r²SCAN) used 21 vCPU-minutes.", "Of these, the runs added for the analysis of the band edges (methods run: r²SCAN) used 23 vCPU-minutes.", "A calculation may also rest on runs that weren't added for it."]}}